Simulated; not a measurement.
{"formula": "MgRhTeO6", "space_group": "P-31c", "property": "magnetic moments under pressure", "method": {"name": "r²SCAN, from cells of slightly less and more volume with the shape and atoms relaxed, at 0 K", "program": "dft", "known_error": "In our tests of r²SCAN on three strongly magnetic metals, the net moment's fall with pressure was within 12% of the measured one in two of them, but three times too small in YFe₂, and in 29 crystals whose d ln m/d ln V was 1 or more, another meta-GGA found no magnetic order in half, and typically differed by a factor of two in the rest."}, "notes": ["The values leave out spin–orbit coupling.", "The remaining notes are on the crystal's structure and ground state.", "Without a U, r²SCAN can turn an insulating oxide or halide with moments into a metal.", "The magnetic orders were compared without spin–orbit coupling, which is strong on Rh, and can change which is lowest.", "r²SCAN can give a metal moments that are too large, or that the real one lacks, and can choose the wrong order."], "values": {"log_moment_slope_with_log_volume": 0.06, "hydrostatic_bulk_modulus_GPa": 125}, "structure": {"cell": {"a": 5.1, "c": 8.914}, "sites": [["Mg", "2b", 0, 0, 0], ["Rh", "2c", "1/3", "2/3", 0.25], ["Te", "2d", "2/3", "1/3", 0.25], ["O", "12i", 0.0068, 0.3519, 0.6329]], "relaxed_in": "r²SCAN", "starting_structure": "a calculated one from the Alexandria database"}, "ground_state": {"method": "r²SCAN", "program": "dft", "energy_above_hull_meV_per_atom": 57, "magnetic_order": "ferromagnetic"}, "notes_on_the_results": {"notes": ["With 2% less and more volume (steps of 0.02 in ln V), and the shape and atoms relaxed, in the same magnetic order, the pressure changes by +2.64 and −2.37 GPa, which is a bulk modulus of 125 GPa. Each 1% of volume changes a by 0.18% and c by 0.64%.", "The integral of the spin density's size, which is 0.12 μB per atom, changes by −0.13% when squeezed and by +0.12% when stretched, so d ln m/d ln V is 0.06. The net moment doesn't change."]}, "run_times": {"this_property": ["r²SCAN relaxation in a fixed cell, 7 runs (18 atoms, 432 k-points, spin-polarised): from 37 s (2 steps) to 93 s (5 steps) on 16 vCPUs (AMD EPYC), summing to 7.8 min."]}}